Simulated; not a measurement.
{"formula": "Sr2Co(BO3)2", "space_group": "C2/m", "property": "band gap and magnetic moments under pressure", "method": {"name": "r²SCAN+U (U = 2.3 eV on Co), from cells of slightly less and more volume with the shape and atoms relaxed, at 0 K", "program": "dft", "known_error": "In our tests of r²SCAN on nine mostly stiff crystals without moments, the gap's dE/d ln V was on average 1.0 eV from the measured one and its dE/dP 7 meV per GPa, though a soft crystal's error per GPa can be many times that, and those tests say nothing of a magnet's slopes."}, "notes": ["The remaining notes are on the crystal's structure and ground state.", "In our tests on oxides, the gap in r²SCAN with a U missed measured ones by 0.5 eV on average, and was about as often too wide as too narrow.", "r²SCAN+U can choose the wrong magnetic order, or give one to a crystal that really has none."], "caution": "Some of these results are doubtful; see the notes after them.", "structure": {"cell": {"a": 9.06, "b": 5.142, "c": 6.119, "beta": 118.11}, "sites": [["Sr", "4i", 0.2077, 0, 0.6862], ["Co", "2a", 0, 0, 0], ["B", "4i", 0.4407, 0, 0.2377], ["O", "4i", 0.2721, 0, 0.1599], ["O", "8j", 0.0285, 0.269, 0.2752]], "relaxed_in": "r²SCAN+U (U = 2.3 eV on Co)", "starting_structure": "a calculated one from the Open Quantum Materials Database"}, "values": {"gap_slope_with_pressure_meV_per_GPa": -3.9, "gap_slope_with_log_volume_eV": 0.42, "least_direct_gap_slope_with_log_volume_eV": 0.45, "log_moment_slope_with_log_volume": 0.0, "hydrostatic_bulk_modulus_GPa": 106}, "ground_state": {"method": "r²SCAN+U", "program": "dft", "energy_above_hull_meV_per_atom": 0, "band_gap_eV": 3.54, "magnetic_order": "antiferromagnetic"}, "notes_on_the_results": {"notes": ["With 2% less and more volume (steps of 0.02 in ln V), and the shape and atoms relaxed, in the same magnetic order, the pressure changes by +2.24 and −2.01 GPa, which is a bulk modulus of 106 GPa. Each 1% of volume changes a by 0.28%, b by 0.17% and c by 0.51%, and the angles too.", "The r²SCAN+U gap changes by −10 meV when squeezed and by +6 meV when stretched, so dE/d ln V is 0.42 eV and dE/dP is −3.9 meV per GPa.", "The least direct gap changes by −11 meV when squeezed and by +7 meV when stretched, so its dE/d ln V is 0.45 eV and its dE/dP is −4.2 meV per GPa.", "The integral of the spin density's size, which is 0.27 μB per atom, changes by −0.01% when squeezed and by +0.01% when stretched, so d ln m/d ln V is 0.00.", "A slope of under 1 eV in the volume is within the method's error, so even its sign is unsure."]}, "run_times": {"this_property": ["r²SCAN+U relaxation in a fixed cell, 9 runs (22 atoms, 160 k-points, spin-polarised): from 30 s (2 steps) to 1.8 min (5 steps) on 16 vCPUs (AMD EPYC), summing to 8.9 min.", "r²SCAN+U single point with band energies, 3 runs (22 atoms, 160 k-points, bands at 82 k-points, spin-polarised): 29 to 34 s each on 16 vCPUs (AMD EPYC), summing to 94 s.", "Together these used 2.8 vCPU-hours."]}}